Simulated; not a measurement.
{"formula": "LaNi2Ge", "space_group": "R-3m", "property": "optical response and colour of a metal", "method": {"name": "r²SCAN", "program": "dft", "known_error": "In our tests on 21 metals, its reflectance near 633 nm missed the measured one by 4 percentage points in the median, but by 19 to 28 in copper, TiN and AuAl₂, and in an earlier test by 38 in VN."}, "notes": ["The spectrum is that of independent particles, without local fields or spin–orbit coupling. The free electrons' damping isn't calculated, but taken as 0.1 eV. The transitions between bands are smeared by 0.1 eV, and their lifetimes, which would smooth peaks and dips, are left out.", "A reflectance is a flat surface's at normal incidence, and the colour is that of its mirror reflection in daylight. They and ε are means over polarisations. The film is free-standing and has that mean ε, and the sunlight is AM1.5G. The sphere is far smaller than the wavelength, and a value for a range is a mean over photon energy.", "r²SCAN misplaces the f levels of La, so the transitions from or to them are unreliable.", "The lowest plasmon is taken as the first energy at which ε₁ rises through zero with an ε₂ under 2, or under 5 if that zero is sharp. The strongest peak of energy loss can lie far higher. Over 8 eV ε₁ often grazes zero, so the plasmon can be many eV wide, and another zero could have counted. Its energy hasn't been tested against measurement."], "values": {"unscreened_plasma_energy_of_free_electrons_eV": 4.89, "least_unscreened_plasma_energy_over_polarisations_eV": 3.11, "polarisation_of_plasmon_and_onset": "across c", "lowest_plasmon_eV": 12.93, "interband_onset_eV": null, "reflectance_percent": {"450 nm": 47, "550 nm": 52, "633 nm": 57, "650 nm": 58}, "permittivity_at_633_nm": {"ε1": -5.2, "ε2": 14}, "interband_ε2": {"0.5 eV": 39, "0.75 eV": 29, "1 eV": 21, "1.25 eV": 19, "1.5 eV": 26, "2 eV": 14, "3 eV": 9.6, "5 eV": 6.6}, "plasmonic_quality_−ε1/ε2_at_633_nm": 0.36, "colour_CIELAB": {"L*": 77, "a*": 2, "b*": 5, "C*": 6}, "sunlight_absorbed_by_an_opaque_piece_percent": 41, "daylight_through_a_10_nm_film_percent": 34, "width_of_hyperbolic_range_eV": 0.0, "absorption_of_a_small_sphere_in_water_um2_per_um3": {"400 to 700 nm": 22, "700 to 1350 nm": 5.6}, "mean_interband_ε2_from_800_to_2500_nm": 25}, "structure": {"cell": {"a": 4.082, "c": 14.972}, "sites": [["La", "3a", 0, 0, 0], ["Ni", "6c", 0, 0, 0.198], ["Ge", "3b", 0, 0, 0.5]], "relaxed_in": "r²SCAN", "starting_structure": "a calculated one from the Alexandria database"}, "ground_state": {"method": "r²SCAN", "program": "dft", "energy_above_hull_meV_per_atom": 27, "magnetic_order": "none"}, "notes_on_the_results": {"notes": ["The free electrons' plasma energy is 4.89 eV (5.6 across c and 3.1 along c). The plasmon is given for light polarised across c, where the crystal conducts best. That polarisation's ε₁ first rises through zero at 3.55 eV, but with an ε₂ of 6.7 that is too damped to count as a plasmon. The lowest zero that is sharp, or has little loss, is the plasmon at 12.93 eV.", "Up to 8 eV, the mean ε₂ of the transitions between bands has local peaks of 26 at 1.5 eV and 7.5 at 6.9 eV. For light polarised across c, the ε₂ of the transitions between bands is already over 1 at 0.3 eV, the lowest energy that is looked at, so no onset is given. A clear window, in which it stays under 1 just above the plasmon, is looked for only where the plasmon lies under 5 eV.", "At 633 nm, depending on the polarisation, it reflects 60% across c and 51% along c, a contrast of 9 points.", "The absorption of a small sphere of it in water has no strong, clear peak between 0.5 and 5 eV, but rises to 63 μm² per μm³ by 5 eV. The sphere's plasmon needs ε₁ near −3.5 and a small ε₂.", "From 4.66 eV to 6.48 eV, ε₁ is negative for one polarisation and positive for another, and that is the widest of several such stretches. But to count as hyperbolic it has to be larger in size than ε₂ in both, and no such range is 0.05 eV wide. Within that stretch it comes nearest at 5.88 eV, where ε is −1.3 + 5.3i across c and 2.2 + 6.7i along c."]}, "run_times": {"this_property": ["r²SCAN single point with independent-particle optics (4 atoms, 972 k-points, 75 bands, k·p interpolation between the k-points): 42 s on 4 vCPUs (AMD EPYC)."]}}